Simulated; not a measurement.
{"formula": "LiTaSiO5", "space_group": "P2_1/c", "property": "band gap", "method": {"name": "HSE06, without phonons or spin–orbit coupling, but for the values that name the coupling", "program": "dft"}, "notes": ["The change that spin–orbit coupling makes to the gap is from HSE06 made self-consistent with it.", "Coordinates of k are in the reciprocal axes of the conventional cell."], "values": {"band_gap_eV": 5.53, "gap_type": "direct", "valence_top_at": "zone-boundary point k = (0.5, 0.5, 0)", "conduction_bottom_at": "zone-boundary point k = (0.5, 0.5, 0)", "least_direct_gap_eV": 5.53, "band_gap_with_spin_orbit_eV": 5.5, "least_direct_gap_with_spin_orbit_eV": 5.5}, "structure": {"cell": {"a": 7.445, "b": 7.885, "c": 7.471, "beta": 119.45}, "sites": [["Li", "4e", 0.2509, 0.0672, 0.3081], ["Ta", "4e", 0.2484, 0.7395, 0.5083], ["Si", "4e", 0.2495, 0.11, 0.741], ["O", "4e", 0.0573, 0.2425, 0.6466], ["O", "4e", 0.2357, 0.5119, 0.4092], ["O", "4e", 0.2512, 0.6719, 0.7526], ["O", "4e", 0.258, 0.5079, 0.0671], ["O", "4e", 0.4446, 0.2386, 0.8525]], "relaxed_in": "r²SCAN", "starting_structure": "a measured one from the Crystallography Open Database"}, "ground_state": {"method": "r²SCAN", "program": "dft", "energy_above_hull_meV_per_atom": 0, "band_gap_eV": 4.42, "band_gap_with_spin_orbit_eV": 4.37, "magnetic_order": "none"}, "notes_on_the_results": {"on_the_method": {"known_error": "In our tests on 35 oxides of early transition metals to which it gave over 4 eV, HSE06's gap was always wider than the measured one, mostly an edge of absorption, by 1.0 eV on average."}}, "run_times": {"this_property": ["HSE06 single point with band energies, 2 runs (32 atoms, 20 k-points): 27 s (bands at 1 k-point) and 46 s (bands at 7 k-points) on 16 vCPUs (AMD EPYC).", "HSE06+SOC single point with band energies (32 atoms, 20 k-points, bands at 1 k-point): 2.7 min on 32 vCPUs (AMD EPYC).", "Together these used 1.8 vCPU-hours."]}}